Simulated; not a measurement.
{"material": "amorphous SiO₂/largely crystalline HfO₂ with an oxide layer of 75% P and 25% Ge", "family": "dipole layers between amorphous silica and largely crystalline hafnia", "design": {"dopant": "P", "codopant": "Ge", "share": 25}, "added_cations_1e14_per_cm2": {"Ge": 1.81, "P": 5.44}, "method": "Learned potentials made this structure. NEP89 quenched the two films, and PET-MAD relaxed them, and then, with every mass set to 25 u, melted the middle of the stack at 5000 K, held it at 3200 K for 4.5 ps, cooled it to 1400 K in 9 ps and then to 100 K, and relaxed it. r²SCAN at 500 eV (PAW, Γ point, dipole correction) then relaxed it for up to 12 steps, towards 0.12 eV/Å. Atoms tagged 0 stayed where the potentials put them, and those tagged 2 moved as one body. The undoped stacks' and crystalline oxides' values were calculated beforehand in the DFT code, with the same PAW files. A threshold shift is the vacuum step of a blank, which is the same stack with a layer of HfO₂, less this stack's. In trials with P alone, no chain of bonds joined the silica to the hafnia in 3 of 16 cells. The shift of such a cell is that of two separate faces with the oxide between them, and not of a bonded gate stack.", "check_against_measurements": "This method missed its check: for six elements, differences between mean shifts were 0.32 V off, where 0.25 was allowed and predicting no change gives 0.44. That supports a large change's direction, and not its size. The other quantities are unchecked. No measured shift was compared for Ge. No measured shift was compared for P.", "limits": "There is no silicon channel, gate metal or fixed charge, and the layer was put at the interface by hand. The potentials have no explicit long-range electrostatics. PET-MAD's energies favour large dipoles more than r²SCAN's do, so it probably exaggerates differences between layers. The slab's free faces can set its gap. The melt's height is fixed by an assumed volume for each oxide, which the added thickness mostly repeats.", "note": "This is one small glass. Its step scatters from glass to glass by 0.6 to 1.2 V, depending on the layer, so only the mean of many is a prediction. A state's shares are as the DFT code divides it among the atoms, and another division would give other shares.", "zero_of_the_shifts": "The blank only adds HfO₂ to HfO₂, which should shift nothing, yet its vacuum step lies 0.26 ± 0.05 V from that of the stack with no layer, for an unknown cause. So the zero of these shifts is unsure by about that much, and those from the blank were mostly more negative than the measured ones. This layer's mean shift is negative from the blank and positive from the stack with no layer, so the calculation doesn't show which way it moves a threshold.", "threshold_shift_of_all_cells_V": {"mean": -0.185, "standard_error": 0.107, "cells": 119, "mean_from_the_stack_with_no_layer": 0.08}, "r2SCAN": {"vacuum_step_hafnia_less_silica_eV": -1.014, "slab_gap_eV": 3.86, "highest_filled_state_shares": {"O": 0.95, "Si": 0.0, "Hf": 0.05, "P": 0.0, "Ge": 0.0}, "lowest_empty_state_shares": {"O": 0.43, "Si": 0.01, "Hf": 0.53, "P": 0.01, "Ge": 0.03}, "threshold_shift_V": -0.989, "largest_force_left_eV_per_angstrom": 0.05, "dopants": {"Ge": {"effective_coordination_number": 3.91, "oxygen_bond_angstrom": 1.765, "share_of_its_oxygens_on_Si": 0.25, "share_of_its_oxygens_on_Hf": 0.25}, "P": {"effective_coordination_number": 3.88, "oxygen_bond_angstrom": 1.535, "share_of_its_oxygens_on_Si": 0.14, "share_of_its_oxygens_on_Hf": 0.5}}, "Si_O_Si_bridges": 44, "oxygens_on_one_Si": 8, "O_O_bonds": 0}, "structure_from_the_learned_potentials": {"cell_angstrom": [10.5, 10.5, 31.0], "elements": "O O Si O Si Si Si O O O O Si O O O O O O O Si O Si O Si O Si Si O O Si O Si O O O O O Si O O Si O Si Si O O Si O O O O Si Si O O O Si O Si O O O O O O O O Si O Si Si O Hf O O Hf O Hf O O Hf O Hf O O O O O Hf Hf O O Hf O O O O Hf O O Hf O O O O O O O Hf Hf O O O O Hf O Hf O Hf Hf O O Hf Hf Hf O O Hf O O Hf O Hf O O O O Hf O Hf O O O O O O O O P O O O Ge O O P Ge O P O P O O O O P P O O O O", "tags": "011100011011011010010101011011011011110001000101111110110001100010011101221111111222212112211211212112111122122121222221122211212222211122112121111111111111111111111111111", "positions_angstrom": [[1.367, 3.552, 9.398], [1.142, 5.316, 11.493], [7.118, 4.528, 9.763], [3.969, 1.522, 13.262], [2.68, 0.043, 7.602], [1.785, 3.06, 7.901], [7.221, 2.867, 6.286], [3.022, 8.947, 16.847], [9.004, 8.907, 11.293], [1.906, 1.447, 7.834], [6.429, 8.396, 11.591], [4.944, 8.135, 12.28], [5.672, 4.278, 8.99], [8.779, 8.509, 14.652], [3.396, 4.087, 13.644], [3.459, 10.0, 8.948], [4.55, 0.163, 15.487], [0.466, 3.497, 6.976], [2.461, 7.602, 8.928], [2.768, 2.619, 13.157], [6.526, 1.433, 5.885], [9.573, 7.07, 14.908], [8.234, 2.994, 7.638], [7.516, 9.463, 10.952], [9.153, 5.465, 6.908], [3.605, 5.715, 13.936], [7.72, 1.186, 13.006], [6.089, 9.77, 7.119], [7.416, 0.423, 11.623], [3.733, 10.371, 16.836], [8.081, 5.749, 9.227], [0.114, 9.127, 11.261], [7.785, 2.773, 12.789], [5.876, 3.805, 6.499], [0.433, 10.252, 14.98], [0.878, 7.848, 11.854], [7.376, 4.902, 11.395], [1.02, 3.781, 10.968], [10.291, 7.312, 8.222], [7.688, 7.738, 7.697], [4.943, 3.433, 7.81], [9.225, 0.838, 13.539], [8.811, 6.591, 8.029], [9.366, 3.856, 6.756], [3.839, 0.305, 6.455], [3.849, 8.253, 11.077], [5.399, 0.698, 6.851], [2.191, 2.896, 11.667], [9.986, 3.421, 11.445], [4.67, 6.685, 13.078], [2.164, 6.395, 13.672], [0.929, 6.45, 12.63], [8.345, 3.548, 11.499], [5.242, 8.067, 8.909], [7.818, 3.053, 10.036], [1.412, 1.89, 13.823], [3.756, 8.474, 9.48], [8.5, 3.417, 5.367], [6.584, 8.789, 8.286], [4.704, 9.413, 13.246], [10.058, 6.372, 13.522], [1.533, 9.385, 7.306], [3.312, 3.668, 7.599], [7.314, 9.8, 9.335], [4.831, 2.636, 17.687], [0.505, 9.265, 9.699], [5.182, 1.82, 8.042], [0.366, 0.653, 13.59], [6.479, 0.807, 13.959], [4.906, 0.36, 13.954], [1.046, 8.33, 8.485], [0.647, 10.377, 12.182], [8.436, 9.669, 24.099], [4.938, 0.604, 25.626], [2.624, 4.223, 19.736], [1.303, 8.102, 17.449], [1.729, 9.474, 22.056], [2.845, 2.612, 18.282], [6.866, 6.493, 20.294], [4.973, 7.02, 21.748], [10.393, 2.524, 21.45], [10.183, 5.537, 23.817], [1.431, 4.418, 24.103], [3.186, 0.281, 23.814], [3.184, 5.528, 23.808], [7.259, 7.628, 17.547], [10.186, 0.286, 23.806], [8.786, 3.523, 15.896], [1.198, 5.698, 20.326], [6.686, 7.004, 25.199], [1.434, 0.603, 25.627], [2.432, 6.433, 17.434], [3.338, 0.476, 21.513], [1.431, 3.045, 25.577], [4.863, 1.747, 22.104], [1.404, 4.283, 21.991], [4.93, 3.046, 25.581], [8.46, 5.123, 20.134], [3.183, 3.002, 23.621], [4.676, 9.494, 21.983], [6.711, 2.517, 21.492], [8.433, 5.857, 25.633], [0.87, 10.023, 18.025], [10.219, 4.021, 20.088], [1.369, 6.992, 21.858], [2.53, 10.052, 19.817], [10.184, 8.26, 23.62], [6.684, 8.258, 23.616], [4.988, 5.675, 20.168], [10.185, 7.007, 25.205], [4.935, 5.855, 25.622], [5.867, 9.136, 19.825], [10.186, 3.01, 23.619], [6.541, 3.944, 19.648], [3.186, 7.002, 25.196], [3.185, 8.254, 23.612], [10.186, 1.753, 25.201], [6.686, 0.285, 23.809], [6.686, 1.751, 25.204], [3.169, 3.275, 21.488], [8.417, 9.062, 22.004], [8.436, 0.603, 25.627], [1.435, 9.668, 24.098], [3.185, 1.751, 25.205], [10.239, 8.384, 21.25], [4.897, 4.351, 21.732], [8.434, 8.298, 25.572], [3.118, 7.944, 21.585], [4.934, 8.296, 25.57], [8.437, 3.045, 25.575], [4.934, 4.414, 24.102], [6.686, 5.533, 23.811], [8.435, 4.42, 24.104], [3.63, 1.926, 20.038], [8.554, 1.74, 21.498], [9.63, 6.438, 20.942], [1.437, 8.297, 25.571], [4.936, 9.668, 24.098], [3.182, 6.606, 20.088], [6.657, 8.194, 21.413], [1.437, 5.856, 25.628], [1.137, 1.673, 19.368], [6.68, 3.006, 23.624], [8.047, 4.22, 21.858], [8.46, 0.916, 15.967], [2.786, 4.103, 16.87], [4.637, 5.452, 18.027], [2.735, 1.086, 17.088], [3.489, 5.453, 16.99], [0.007, 10.27, 20.371], [8.855, 5.124, 17.938], [4.026, 5.825, 15.541], [9.345, 9.882, 15.629], [8.616, 8.452, 19.561], [6.298, 1.122, 19.833], [1.121, 0.132, 19.375], [6.294, 3.366, 17.98], [6.736, 4.604, 16.728], [6.074, 10.395, 18.994], [8.491, 5.95, 15.52], [8.934, 2.167, 16.804], [9.327, 9.076, 17.222], [1.742, 1.707, 21.908], [7.785, 2.354, 17.842], [7.368, 10.12, 18.146], [8.106, 8.661, 18.152], [8.249, 4.88, 16.58], [0.76, 7.517, 19.32], [0.281, 7.324, 15.914], [4.91, 10.456, 18.024], [10.305, 2.093, 17.272]]}, "structure_after_r2SCAN": {"cell_angstrom": [10.5, 10.5, 31.0], "elements": "O O Si O Si Si Si O O O O Si O O O O O O O Si O Si O Si O Si Si O O Si O Si O O O O O Si O O Si O Si Si O O Si O O O O Si Si O O O Si O Si O O O O O O O O Si O Si Si O Hf O O Hf O Hf O O Hf O Hf O O O O O Hf Hf O O Hf O O O O Hf O O Hf O O O O O O O Hf Hf O O O O Hf O Hf O Hf Hf O O Hf Hf Hf O O Hf O O Hf O Hf O O O O Hf O Hf O O O O O O O O P O O O Ge O O P Ge O P O P O O O O P P O O O O", "tags": "011100011011011010010101011011011011110001000101111110110001100010011101221111111222212112211211212112111122122121222221122211212222211122112121111111111111111111111111111", "positions_angstrom": [[1.367, 3.552, 9.398], [1.136, 5.385, 11.403], [7.113, 4.538, 9.765], [3.928, 1.551, 13.271], [2.68, 0.043, 7.602], [1.785, 3.06, 7.901], [7.221, 2.867, 6.286], [2.987, 8.845, 16.769], [9.001, 8.963, 11.298], [1.906, 1.447, 7.834], [6.438, 8.387, 11.57], [4.949, 8.149, 12.256], [5.672, 4.278, 8.99], [8.744, 8.474, 14.537], [3.376, 4.121, 13.639], [3.459, 10.0, 8.948], [4.538, 0.063, 15.428], [0.466, 3.497, 6.976], [2.461, 7.602, 8.928], [2.737, 2.656, 13.17], [6.526, 1.433, 5.885], [9.515, 7.028, 14.803], [8.234, 2.994, 7.638], [7.506, 9.482, 10.953], [9.153, 5.465, 6.908], [3.582, 5.748, 13.908], [7.688, 1.22, 12.982], [6.089, 9.77, 7.119], [7.36, 0.443, 11.612], [3.692, 10.275, 16.757], [8.081, 5.749, 9.227], [0.108, 9.178, 11.258], [7.761, 2.808, 12.776], [5.876, 3.805, 6.499], [0.398, 10.22, 14.884], [0.866, 7.915, 11.885], [7.346, 4.926, 11.386], [1.01, 3.828, 10.957], [10.291, 7.312, 8.222], [7.688, 7.738, 7.697], [4.943, 3.433, 7.81], [9.208, 0.876, 13.466], [8.811, 6.591, 8.029], [9.366, 3.856, 6.756], [3.839, 0.305, 6.455], [3.842, 8.241, 11.065], [5.399, 0.698, 6.851], [2.165, 2.952, 11.68], [9.974, 3.492, 11.447], [4.66, 6.716, 13.066], [2.139, 6.409, 13.621], [0.91, 6.479, 12.579], [8.336, 3.59, 11.505], [5.242, 8.067, 8.909], [7.826, 3.075, 10.037], [1.372, 1.931, 13.818], [3.756, 8.474, 9.48], [8.5, 3.417, 5.367], [6.584, 8.789, 8.286], [4.708, 9.473, 13.143], [10.021, 6.324, 13.424], [1.533, 9.385, 7.306], [3.312, 3.668, 7.599], [7.314, 9.8, 9.335], [4.824, 2.552, 17.553], [0.505, 9.265, 9.699], [5.182, 1.82, 8.042], [0.344, 0.687, 13.547], [6.445, 0.865, 13.94], [4.885, 0.383, 13.918], [1.046, 8.33, 8.485], [0.649, 10.459, 12.121], [8.387, 9.616, 23.97], [4.889, 0.551, 25.497], [2.542, 4.118, 19.593], [1.25, 8.04, 17.359], [1.68, 9.408, 21.915], [2.825, 2.537, 18.15], [6.848, 6.438, 20.214], [4.929, 6.96, 21.63], [10.358, 2.45, 21.312], [10.134, 5.484, 23.688], [1.382, 4.365, 23.974], [3.137, 0.228, 23.685], [3.135, 5.475, 23.679], [7.182, 7.585, 17.412], [10.137, 0.233, 23.677], [8.753, 3.478, 15.78], [1.152, 5.627, 20.215], [6.636, 6.951, 25.07], [1.384, 0.55, 25.498], [2.319, 6.318, 17.392], [3.292, 0.406, 21.372], [1.382, 2.992, 25.448], [4.795, 1.694, 21.975], [1.363, 4.22, 21.862], [4.881, 2.993, 25.452], [8.423, 5.061, 20.018], [3.134, 2.949, 23.492], [4.633, 9.432, 21.857], [6.658, 2.471, 21.391], [8.383, 5.804, 25.504], [0.81, 9.968, 17.891], [10.164, 3.948, 19.969], [1.321, 6.922, 21.755], [2.476, 9.996, 19.669], [10.135, 8.207, 23.491], [6.635, 8.205, 23.487], [4.972, 5.618, 20.066], [10.136, 6.954, 25.076], [4.886, 5.802, 25.493], [5.851, 9.078, 19.719], [10.137, 2.957, 23.49], [6.507, 3.889, 19.523], [3.136, 6.948, 25.066], [3.136, 8.201, 23.483], [10.137, 1.7, 25.072], [6.637, 0.232, 23.68], [6.636, 1.698, 25.075], [3.126, 3.207, 21.349], [8.374, 9.002, 21.874], [8.387, 0.55, 25.498], [1.386, 9.615, 23.969], [3.136, 1.698, 25.076], [10.202, 8.329, 21.126], [4.866, 4.277, 21.604], [8.385, 8.245, 25.443], [3.067, 7.859, 21.476], [4.885, 8.243, 25.441], [8.388, 2.992, 25.445], [4.885, 4.36, 23.973], [6.636, 5.48, 23.682], [8.386, 4.367, 23.975], [3.594, 1.853, 19.896], [8.502, 1.701, 21.381], [9.608, 6.374, 20.794], [1.388, 8.244, 25.442], [4.887, 9.614, 23.969], [3.133, 6.486, 20.011], [6.607, 8.139, 21.316], [1.388, 5.803, 25.499], [1.084, 1.619, 19.242], [6.631, 2.953, 23.494], [7.992, 4.18, 21.741], [8.437, 0.871, 15.874], [2.801, 4.036, 16.723], [4.582, 5.414, 17.942], [2.694, 0.997, 16.973], [3.432, 5.408, 16.92], [-0.043, 10.215, 20.237], [8.824, 5.092, 17.81], [3.973, 5.887, 15.508], [9.316, 9.832, 15.539], [8.576, 8.385, 19.421], [6.262, 1.077, 19.707], [1.068, 0.079, 19.241], [6.289, 3.27, 17.868], [6.697, 4.53, 16.621], [6.039, 10.337, 18.888], [8.43, 5.899, 15.398], [8.938, 2.126, 16.686], [9.272, 9.007, 17.107], [1.71, 1.648, 21.785], [7.822, 2.313, 17.761], [7.318, 10.067, 18.021], [8.043, 8.599, 18.029], [8.206, 4.829, 16.465], [0.742, 7.498, 19.236], [0.22, 7.268, 15.814], [4.848, 10.377, 17.952], [10.33, 2.056, 17.089]]}, "run_times": ["melt and quench of 2 cells with the learned potential PET-MAD, 64 runs (171 atoms): 2,592 to 8,457 s each on 4 vCPUs (AMD EPYC, Intel Xeon).", "r²SCAN relaxation, 127 runs (171 atoms): 116 to 1,870 s each on 16 vCPUs (AMD EPYC, Intel Xeon).", "HSE06 single point, 4 runs (171 atoms): 499 to 594 s each on 16 vCPUs (AMD EPYC)."]}